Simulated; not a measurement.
{"formula": "KErO2", "space_group": "R-3m", "property": "lattice thermal conductivity", "of": {"temperature_K": 600}, "method": {"name": "the phonons' Boltzmann equation with three-phonon, four-phonon and isotope scattering, and wave-like tunnelling between branches, on forces from r²SCAN", "program": "Our DFT code, phono3py 4.13 and FourPhonon 1.3, with our own scripts for the force constants", "known_error": "In our test of r²SCAN near 300 K on 7 crystals with such strongly damped phonons, it was typically a factor of 1.4 from the measured value, and mostly too low."}, "notes": ["The crystal is taken as perfectly ordered, and any mixing of its elements on one kind of site, as in a solid solution, would usually lower the conductivity, and greatly if their masses differ widely.", "The conductivity is a mean over directions, for the perfect lattice as it is at 0 K, whether or not that survives to this temperature.", "The force constants were fitted to the forces in 108 randomly displaced supercells, with Born charges found by perturbation theory in our DFT code with r²SCAN.", "The strongest bonds set the cubic forces' share, which says little of a loosely held atom.", "The carriers' medians are weighted by the heat that each mode carries, and that of the free path needn't be the product of the other two. These medians follow whichever modes still carry the heat, so more scattering can raise them.", "The carriers' speed along a direction is only its part that way, and the figures that name no direction are of the mean.", "Branches are counted from the lowest at each wavevector.", "The phonons' mesh has 3,969 wavevectors, and a listed mode's share of the heat is that of all its equivalent wavevectors together. The modes nearest Γ also stand for the longer waves that the mesh misses, so their shares, and those of the lowest frequencies, depend on the mesh.", "Tunnelling between branches is in the conductivity, and is left out of the shares of the heat and of the medians.", "The grains' walls are taken to scatter every phonon. The values by axis within one grain have the bulk crystal's tunnelling.", "The 4f levels of Er, which scatter phonons and hold heat in a real crystal, are left out.", "Wavevectors q are in the reciprocal axes of the conventional cell.", "Our tests of these vibrations against measurement had no crystal with a partly filled 4f shell in the core.", "The remaining notes are on the crystal's structure and ground state.", "Er is calculated as trivalent, with its 4f electrons held in the core, so their moment and levels are left out. Its PAW file is pslibrary's, regenerated with an added f projector that was set by agreement with VASP.", "The gap in r²SCAN is usually too narrow, but the 4f levels that are left out, above all Pr's and Tb's, can really lie inside a wide gap, and make the real one narrower still."], "caution": "Some of these results are doubtful; see the notes after them.", "values": {"conductivity_W_per_m_K": 4.6, "conductivity_by_axis_W_per_m_K": {"a": 5.8, "b": 5.8, "c": 2.1}, "isotopically_pure_conductivity_W_per_m_K": 4.6, "conductivity_in_100_nm_grains_W_per_m_K": 3.7, "conductivity_by_axis_within_one_100_nm_grain_W_per_m_K": {"a": 4.7, "b": 4.7, "c": 1.5}, "frequency_below_which_heat_is_carried_in_100_nm_grains_cm-1": {"50%": 101, "90%": 174}, "percent_of_heat_by_the_lowest_three_branches_in_100_nm_grains": 66, "lattice_thermal_diffusivity_mm2_per_s": 1.8, "isochoric_heat_capacity_MJ_per_m3_K": 2.56, "heat_carriers": {"median_free_path_nm": 15, "median_speed_km_per_s": 3.0, "median_lifetime_ps": 4.2, "percent_of_heat_capacity_that_carries_half_the_heat": 2.0}, "heat_carriers_along_the_best_direction": {"median_speed_km_per_s": 2.4, "median_lifetime_ps": 3.8, "percent_of_heat_capacity_that_carries_half_the_heat": 1.4}, "heat_carriers_along_the_worst_direction": {"median_speed_km_per_s": 2.2, "median_lifetime_ps": 7.3, "percent_of_heat_capacity_that_carries_half_the_heat": 0.32}, "frequency_below_which_heat_is_carried_cm-1": {"50%": 88, "90%": 161}, "percent_of_heat_by_frequency_cm-1": {"0 to 50": 25, "50 to 100": 32, "100 to 150": 30, "150 to 200": 6, "200 to 250": 1, "250 to 300": 1, "300 to 350": 2, "over 350": 3}, "percent_of_heat_by_branch": {"1": 15, "2": 28, "3": 27, "4": 16, "5": 6, "6": 1, "7 to 12": 6}, "modes_that_carry_the_most_heat": [{"branch": 3, "at": "q = (1/21, 0, 0)", "equivalent_wavevectors": 6, "frequency_cm-1": 31, "speed_km_per_s": 5.8, "lifetime_ps": 40, "percent_of_heat": 5.4}, {"branch": 2, "at": "q = (1/21, 0, 0)", "equivalent_wavevectors": 6, "frequency_cm-1": 19, "speed_km_per_s": 3.5, "lifetime_ps": 53, "percent_of_heat": 2.6}, {"branch": 2, "at": "q = (1/21, 0, 1/3)", "equivalent_wavevectors": 6, "frequency_cm-1": 26, "speed_km_per_s": 3.2, "lifetime_ps": 40, "percent_of_heat": 1.6}, {"branch": 2, "at": "q = (0, 1/21, 1/3)", "equivalent_wavevectors": 6, "frequency_cm-1": 27, "speed_km_per_s": 3.2, "lifetime_ps": 35, "percent_of_heat": 1.4}, {"branch": 3, "at": "q = (0, 0, 1/3)", "equivalent_wavevectors": 2, "frequency_cm-1": 30, "speed_km_per_s": 4.8, "lifetime_ps": 32, "percent_of_heat": 1.3}, {"branch": 1, "at": "q = (1/21, 0, 1/3)", "equivalent_wavevectors": 6, "frequency_cm-1": 23, "speed_km_per_s": 3.0, "lifetime_ps": 36, "percent_of_heat": 1.2}, {"branch": 3, "at": "q = (0, 1/21, 1/3)", "equivalent_wavevectors": 6, "frequency_cm-1": 38, "speed_km_per_s": 4.7, "lifetime_ps": 14, "percent_of_heat": 1.2}, {"branch": 3, "at": "q = (1/21, 1/21, 0)", "equivalent_wavevectors": 6, "frequency_cm-1": 54, "speed_km_per_s": 5.6, "lifetime_ps": 12, "percent_of_heat": 1.2}], "heat_capacity_weighted_anharmonic_linewidth_percent_of_frequency": 4.4, "cubic_forces_at_classical_thermal_displacements_percent_of_harmonic": 26, "four_phonon_percent_of_heat_carrying_phonons_scattering": 15, "tunnelling_percent_of_conductivity": 5}, "structure": {"cell": {"a": 3.409, "c": 18.545}, "sites": [["K", "3a", 0, 0, 0], ["Er", "3b", 0, 0, 0.5], ["O", "6c", 0, 0, 0.2282]], "relaxed_in": "r²SCAN", "starting_structure": "a calculated one from the Materials Project"}, "ground_state": {"method": "r²SCAN", "program": "our DFT code", "energy_above_hull_meV_per_atom": 0, "magnetic_order_without_4f_moments": "none"}, "notes_on_the_results": {"notes": ["The conductivity would be 19% higher without four-phonon scattering, and 3% lower in the relaxation-time approximation.", "Our own correction for the longest sound waves, which phono3py's mesh samples poorly, gives 7% of the conductivity.", "Tunnelling isn't calculated again for the mean values without four-phonon scattering, with one isotope of each element and in grains, but is held at 0.24 W/(m K).", "By the fitted force constants, the lowest optical mode at Γ is 103 cm⁻¹, moving the atoms mostly perpendicular to c, with 82% of its kinetic energy on K and 18% on Er; and the lowest mode of the waves that double the cell, at q = (0, 0, 3/2), is 45 cm⁻¹, moving the atoms mostly perpendicular to c, with 88% of its kinetic energy on Er and 12% on O.", "At 600 K its phonons are strongly damped. Heat then also shifts their frequencies, which is left out, and can change the value by a third or more.", "A separate calculation of its harmonic spectrum, by frozen waves, found no imaginary mode at its own wavevectors.", "The remaining notes are on the crystal's structure and ground state.", "Learned potentials relaxed some other structures of this formula and put them higher, and DFT didn't calculate them, so one may still be lower."]}, "run_times": {"this_property": ["Drawing of randomly displaced supercells: 1 s on 4 vCPUs (AMD EPYC).", "Our DFT code, r²SCAN single point, 112 runs: from 6 s (16 atoms, 2×2×2 k-mesh) to 33 s (32 atoms, 18 k-points) on 4 vCPUs (AMD EPYC), summing to 28 min.", "Our DFT code, r²SCAN DFPT permittivity and Born charges with their ground state (4 atoms, 196 k-points, 256-point k-mesh for the field's response in a reduced basis, 480-point k-mesh for the sum of the electric susceptibility): 1.8 min on 4 vCPUs (AMD EPYC).", "phono3py and FourPhonon, phonon Boltzmann transport with three-phonon scattering and randomly sampled four-phonon processes, after a fit of force constants to given forces (4 atoms, 3,969 three-phonon q-points): 4.7 min on 16 vCPUs (AMD EPYC).", "Together these used 3.2 vCPU-hours."]}}